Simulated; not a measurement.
{"formula": "CrNiP", "space_group": "P-62m", "property": "orbital make-up of the electronic states", "method": {"name": "r²SCAN, with Löwdin's projections of the states", "program": "our DFT code", "known_error": "In our tests on 61 crystals, our DFT code and VASP agreed within 0.05 eV on a centre and 1 point on a share nine times in ten, but another choice of orbitals often changes a share by 10 to 60% of itself, and typically moves a centre by 0.1 eV, or by 0.3 for an early metal's d and 0.7 for a metal's p."}, "notes": ["Our DFT code projects the states on free atoms' orbitals, made orthogonal by Löwdin's method, and our own script averages over energy, so counts and shares are approximate.", "A shell's centre is the mean energy of the middle 80% of its filled states, over all its element's atoms, and its marks are the means around their 10% and 90% points. Its count includes its share of the bonds, so a formally empty shell has one too.", "Energies are from the Fermi level, and states are counted down to −12 eV, or −17 for Cr 3d and P 3p. A shell may have gaps between its marks, so its centre is a mean and needn't be a level. Weight in a distant band can pull a mark far out, and the centre too.", "Densities of states are of both spins, and are converged to about 5%, except beside narrow peaks and in dips. Those at the Fermi level are averaged over about 0.1 eV, so beside a steep edge they take in its tail.", "The rest of the states lies in shells that aren't named, such as most elements' outer s, or in no orbital, as between the atoms. Most metals' empty p shells aren't projected on, so their neighbours' counts and shares take in part of that weight.", "The remaining notes are on the crystal's structure and ground state.", "A real form can lie above another if it is made at high pressure or temperature. DFT can also misrank two forms, as r²SCAN puts rutile above anatase, and hcp Co above bcc.", "r²SCAN puts the magnetic metals Cr, Fe and Co too low in energy beside many of their compounds, so one that has been made can seem unstable, most of all where that element is among its competing phases.", "r²SCAN can give a metal moments that are too large, or that the real one lacks, and can choose the wrong order.", "r²SCAN's large moments on Cr made several metals' volumes over 5% too large in our tests."], "caution": "The crystal's structure or ground state is in some doubt; see the notes after the results.", "structure": {"cell": {"a": 5.953, "c": 3.502}, "sites": [["Cr", "3f", 0.4033, 0, 0], ["Ni", "3g", 0.7441, 0, 0.5], ["P", "1a", 0, 0, 0], ["P", "2d", "1/3", "2/3", 0.5]], "relaxed_in": "r²SCAN", "starting_structure": "a calculated one from the Materials Project"}, "values": {"filled_shells": {"Cr 3d": {"electrons_per_atom": 5.1, "centre_eV": -2.23, "lower_mark_eV": -5.7, "upper_mark_eV": -0.5}, "Ni 3d": {"electrons_per_atom": 8.9, "centre_eV": -2.47, "lower_mark_eV": -4.7, "upper_mark_eV": -0.9}, "P 3p": {"electrons_per_atom": 3.9, "centre_eV": -5.26, "lower_mark_eV": -7.3, "upper_mark_eV": -2.0}}, "states_at_the_fermi_level_per_eV_per_atom": 0.24, "mean_states_per_eV_per_atom_in_ranges_from_the_fermi_level": {"−1.5 to 0 eV": 0.97, "−0.3 to 0 eV": 0.58, "0 to 0.3 eV": 0.18, "0 to 1.5 eV": 0.47}, "shares_at_the_fermi_level_percent": {"Cr 3d": 52, "Ni 3d": 24, "P 3p": 15, "the rest": 9}, "states_at_the_fermi_level_per_eV_per_atom_of_its_element": {"Cr 3d": 0.38, "Ni 3d": 0.17, "P 3p": 0.11}}, "ground_state": {"method": "r²SCAN", "program": "our DFT code", "energy_above_hull_meV_per_atom": 19, "magnetic_order": "ferromagnetic"}, "notes_on_the_results": {"notes": ["Within 1.5 eV of the Fermi level the density of states, per eV and atom and averaged over about 0.1 eV, is highest (1.56) at −1.45 eV. Within 1.5 eV of the Fermi level it is lowest (0.18) at +0.15 eV.", "The remaining notes are on the crystal's structure and ground state.", "The crystal lies 19 meV per atom above another structure of this formula, one from the Materials Project in space group Pnma."]}, "run_times": {"this_property": ["Our DFT code, r²SCAN single point with density of states (9 atoms, 490 k-points, 3,211-point k-mesh for the density of states, spin-polarised): 40 s on 16 vCPUs (AMD EPYC)."]}}